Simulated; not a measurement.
{"formula": "Sc6MgHf", "space_group": "P4/mmm", "property": "Bader charges", "method": {"name": "r²SCAN, with Bader's analysis of the density", "program": "our DFT code", "known_error": "In our tests on over 100 crystals, our DFT code's and VASP's mean charges of an element differed by 0.01 e in the median, and by about 0.3 e at most, in perchlorates, where our DFT code's match a calculation with all the electrons."}, "notes": ["Sites are numbered by element in the order of the structure's list, and are given only where an element's atoms differ by 0.05 e or more.", "A range is over the atoms of one site, which the magnetic order or its distortion makes unlike.", "A Bader charge is not an oxidation state: in a salt it's usually smaller, and in an alloy it also counts how the atoms share the space.", "Our own script averages the atoms' charges, and gives any maximum of the density on a bond between two like atoms of a non-metal or metalloid to those atoms.", "Electrons between the atoms, as in an electride, count as an atom's unless the density has a maximum there.", "The values leave out spin–orbit coupling."], "caution": "The crystal's structure or ground state is in some doubt; see the notes after the results.", "structure": {"cell": {"a": 4.613, "c": 9.113}, "sites": [["Sc", "1a", 0, 0, 0], ["Sc", "1b", 0, 0, 0.5], ["Sc", "4i", 0, 0.5, 0.258], ["Mg", "1c", 0.5, 0.5, 0], ["Hf", "1d", 0.5, 0.5, 0.5]], "relaxed_in": "r²SCAN", "starting_structure": "a calculated one from the Alexandria database"}, "values": {"mean_charges_e": {"Sc": 0.62, "Mg": -0.85, "Hf": -2.9}, "charges_of_unlike_sites_e": {"Sc1": {"from": -0.5, "to": -0.31}, "Sc2": 1.0, "Sc3": {"from": 0.75, "to": 0.83}, "Mg": {"from": -0.88, "to": -0.81}}, "mean_basin_volumes_Å3": {"Sc": 19.7, "Mg": 28.9, "Hf": 47.1}}, "ground_state": {"method": "r²SCAN", "program": "our DFT code", "energy_above_hull_meV_per_atom": 75, "magnetic_order": "ferromagnetic", "kind_of_order_is_decided_in_this_method": false}, "notes_on_the_results": {"notes": ["The remaining notes are on the crystal's structure and ground state.", "The magnetic order is undecided, since no other order was obtained on this structure. DFT often gives a metal weak moments that the real one lacks, so this one's may not be real.", "A distortion to a lower symmetry shifts atoms by up to 0.03 Å, which is averaged out in the structure that is given."]}, "run_times": {"this_property": ["Our DFT code, r²SCAN single point with Bader charges (16 atoms, 256 k-points, spin-polarised): 70 s on 16 vCPUs (AMD EPYC)."]}}